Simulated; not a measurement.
{"formula": "BiMg30NiO32", "space_group": "Pmmm", "property": "Bader charges", "method": {"name": "r²SCAN+U (U = 2.4 eV on Ni), with Bader's analysis of the density", "program": "our DFT code", "known_error": "In our tests on over 100 crystals, our DFT code's and VASP's mean charges of an element differed by 0.01 e in the median, and by about 0.3 e at most, in perchlorates, where our DFT code's match a calculation with all the electrons."}, "notes": ["Sites are numbered by element in the order of the structure's list, and are given only where an element's atoms differ by 0.05 e or more.", "A Bader charge is not an oxidation state: in a salt it's usually smaller, and in an alloy it also counts how the atoms share the space.", "Our own script averages the atoms' charges, and gives any maximum of the density on a bond between two like atoms of a non-metal or metalloid to those atoms.", "The values leave out spin–orbit coupling.", "The remaining notes are on the crystal's structure and ground state.", "In our tests on oxides, the gap in r²SCAN with a U missed measured ones by 0.5 eV on average, and was about as often too wide as too narrow.", "With spin–orbit coupling a gap in r²SCAN+U is usually too narrow, so it needn't be nearer the real one than the gap without.", "r²SCAN+U can choose the wrong magnetic order, or give one to a crystal that really has none.", "With a U, an order of the d orbitals can distort a crystal far more than it really does."], "caution": "The crystal's structure or ground state is in some doubt; see the notes after the results.", "values": {"mean_charges_e": {"Bi": 1.83, "Mg": 1.74, "Ni": 0.64, "O": -1.71}, "charges_of_unlike_sites_e": {"O1": -1.62, "O2": -1.74, "O3": -1.69, "O4": -1.74, "O5": -1.63, "O6": -1.74, "O7": -1.7, "O8": -1.74, "O9": -1.63, "O10": -1.74, "O11": -1.74, "O12": -1.7, "O13": -1.74}, "mean_basin_volumes_Å3": {"Bi": 15.0, "Mg": 4.5, "Ni": 10.8, "O": 14.2}}, "structure": {"cell": {"a": 8.484, "b": 8.522, "c": 8.53}, "sites": [["Bi", "1a", 0, 0, 0], ["Mg", "1b", 0.5, 0, 0], ["Mg", "1c", 0, 0, 0.5], ["Mg", "1d", 0.5, 0, 0.5], ["Mg", "1e", 0, 0.5, 0], ["Mg", "1g", 0, 0.5, 0.5], ["Mg", "1h", 0.5, 0.5, 0.5], ["Mg", "4u", 0, 0.2585, 0.2568], ["Mg", "4v", 0.5, 0.2539, 0.2486], ["Mg", "4w", 0.2584, 0, 0.257], ["Mg", "4x", 0.2546, 0.5, 0.2494], ["Mg", "4y", 0.2614, 0.2601, 0], ["Mg", "4z", 0.252, 0.2519, 0.5], ["Ni", "1f", 0.5, 0.5, 0], ["O", "2i", 0.2656, 0, 0], ["O", "2j", 0.2511, 0, 0.5], ["O", "2k", 0.2451, 0.5, 0], ["O", "2l", 0.2474, 0.5, 0.5], ["O", "2m", 0, 0.2665, 0], ["O", "2n", 0, 0.2517, 0.5], ["O", "2o", 0.5, 0.2368, 0], ["O", "2p", 0.5, 0.2478, 0.5], ["O", "2q", 0, 0, 0.2671], ["O", "2r", 0, 0.5, 0.253], ["O", "2s", 0.5, 0, 0.2549], ["O", "2t", 0.5, 0.5, 0.2669], ["O", "8A", 0.2491, 0.2493, 0.2491]], "relaxed_in": "r²SCAN+U (U = 2.4 eV on Ni)", "starting_structure": "a calculated one from the Materials Project"}, "ground_state": {"method": "r²SCAN+U", "program": "our DFT code", "energy_above_hull_meV_per_atom": 81, "magnetic_order": "ferromagnetic", "kind_of_order_is_decided_in_this_method": false}, "notes_on_the_results": {"notes": ["The remaining notes are on the crystal's structure and ground state.", "The crystal's structure is within 0.1 Å of space group P4/mmm.", "The crystal's relaxation began in space group P4/mmm with 64 atoms in the primitive cell, and didn't keep that symmetry.", "The magnetic order is undecided, since the lowest states are too close to rank with confidence. The spins lie 8.5 Å or more apart and hardly couple, so they would be paramagnetic at all but the lowest temperatures.", "The ground state's band edges weren't searched for again with spin–orbit coupling, so its gap with that may be too wide."]}, "run_times": {"this_property": ["Our DFT code, r²SCAN+U single point with Bader charges (64 atoms, 72 k-points, spin-polarised): 5.4 min on 16 vCPUs (Intel Xeon)."]}}